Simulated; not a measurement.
{"formula": "Pb2(BO3)Br", "space_group": "P321", "property": "point defect", "of": {"defect": "Se on Br's site"}, "method": {"name": "HSE06 supercell at one k-point, with the atoms held where r²SCAN left them after a search in PBEsol, and corrected for its size", "program": "VASP 6.6.1, with our DFT code for the band gap and the permittivities, and pydefect 0.10.1 for the correction"}, "notes": ["Charges from +3 to −1 were calculated, in a supercell of 56 atoms whose images lie 10.0 Å apart. There, at one mean-value k-point, away from Γ, VASP relaxed 18 defect structures with PBEsol, and then, with r²SCAN, the best at each charge that the defect held. A relaxation stops, often at its first step in the second functional, once it is predicted to gain under 4 meV more in the first or 8 meV in the second, and that gain is counted. One that runs out of steps may have up to 50 meV left. The size correction (after Kumagai and Oba) uses a static permittivity of 10.9 to 14.5 by axis.", "The remaining notes are on the crystal's structure and ground state.", "The gap in r²SCAN is typically 20 to 30% too narrow, by our tests.", "With spin–orbit coupling a gap in r²SCAN is usually too narrow, so it needn't be nearer the real one than the gap without."], "caution": "Some of these results are doubtful; see the notes after them.", "structure": {"cell": {"a": 4.99, "c": 6.79}, "sites": [["Pb", "2d", "1/3", "2/3", 0.21], ["B", "1a", 0, 0, 0], ["O", "3e", 0.7238, 0, 0], ["Br", "1b", 0, 0, 0.5]], "relaxed_in": "r²SCAN", "starting_structure": "a calculated one from the Open Quantum Materials Database"}, "values": {"host_band_gap_eV": 4.29, "stable_charges": [3, 1, 0, -1], "further_charges_may_be_stable": true, "transition_levels": [{"charges": "+3/+1", "above_valence_band_eV": 0.43, "below_conduction_band_eV": 3.85}, {"charges": "+1/0", "above_valence_band_eV": 0.94, "below_conduction_band_eV": 3.35}, {"charges": "0/-1", "above_valence_band_eV": 1.39, "below_conduction_band_eV": 2.89}]}, "ground_state": {"method": "r²SCAN", "program": "our DFT code", "energy_above_hull_meV_per_atom": 0, "magnetic_order": "none"}, "notes_on_the_results": {"notes": ["VASP then ran HSE06 on five of the defect's structures and on the perfect cell, with the atoms held. Those are the states that were stable in r²SCAN or might become so, and the hybrid hasn't tested any other charge. The valence-band top is the perfect cell's highest level, moved by r²SCAN's step from its k-point to the true top, and the gap of 4.3 eV is HSE06's by our DFT code. These values leave out spin–orbit coupling, which narrows the ground state's gap by 0.37 eV.", "As the Fermi level rises through the gap, the defect's charge goes from +3 to +1, then 0, then −1. (+3/+1) lies 0.43 eV above the valence-band top and 3.85 eV below the conduction-band bottom. It takes more than one electron at once, but there the charge +2 lies 0.08 eV higher, so near that a negative U isn't shown. (+1/0) lies 0.94 eV above the valence-band top and 3.35 eV below the conduction-band bottom. (0/−1) lies 1.39 eV above the valence-band top and 2.89 eV below the conduction-band bottom.", "Counting from the valence-band top, the study from r²SCAN's energies, in the same gap, has (+3/+1) at 0.36 eV; (+1/0) at 0.88 eV; (0/−1) at 1.34 eV.", "At a charge of −1, it has 6 Pb at 3.34 to 3.37 Å, 2 B at 3.40 Å and 6 O at 3.66 to 3.70 Å, where Br had 2 B at 3.39 Å, 6 Pb at 3.49 Å and 6 O at 3.66 Å. At a charge of 0, with one unpaired electron and 65% of the atoms' spin on one Se, it has 5 Pb at 3.01 to 3.51 Å, 2 B at 3.33 to 3.54 Å and 5 O at 3.53 to 3.76 Å, where Br had 2 B at 3.39 Å, 6 Pb at 3.49 Å and 6 O at 3.66 Å (of which 1 Pb is now 3.81 Å away and 1 O is now 3.88 Å away), and lies 0.4 Å off the site. At a charge of +1, it has 4 Pb at 2.59 to 3.59 Å, 1 B at 3.35 Å and 4 O at 3.39 to 3.77 Å, where Br had 2 B at 3.39 Å, 6 Pb at 3.49 Å and 6 O at 3.66 Å (of which 2 Pb are now 3.84 to 4.38 Å away, 1 B is now 3.75 Å away and 2 O are now 3.96 to 4.19 Å away), and lies 0.9 Å off the site. At a charge of +3, it has 1 Br at 2.34 Å, 2 Pb at 2.80 to 2.84 Å and 1 O at 3.86 Å, where Br had 2 B at 3.39 Å, 6 Pb at 3.49 Å and 6 O at 3.66 Å (of which 4 Pb are now 4.16 to 5.51 Å away, 2 B are now 4.10 to 4.20 Å away and 5 O are now 3.95 to 5.11 Å away), and lies 2.3 Å off the site.", "At a charge of +3 it has moved so far that it is really an interstitial beside a vacancy. Only the nearest neighbours are listed, so longer bonds may be left out.", "In r²SCAN another spin lay about as low at a charge of +1. The hybrid wasn't run with that spin, so such a charge may be more stable than it seems here.", "In the study in r²SCAN, the last hole at a charge of +3 is bound hardly more deeply, if at all, than one that traps itself in the perfect crystal, which gains 0.38 eV with its self-interaction avoided. So it may belong or pass to the host, and that charge may not be stable. In such a compound of Pb, HSE06's gap may be too wide as well as too narrow, and the levels' depths err with it."], "on_the_method": {"known_error": "Only two deep acceptors' levels were checked, which were 0.06 and 0.13 eV deeper than measured."}}, "run_times": {"this_property": ["Our DFT code, r²SCAN single point, 2 runs (7 atoms): 6 s (100 k-points) and 17 s (288 k-points) on 4 vCPUs.", "Our DFT code, HSE06 single point with band energies (7 atoms, 36 k-points, bands at 1 k-point): 14 s on 16 vCPUs (AMD EPYC).", "Our DFT code, r²SCAN single point with band energies (7 atoms, 144 k-points, bands at 4 k-points): 11 s on 4 vCPUs (Intel Xeon).", "Our DFT code, r²SCAN DFPT Γ-point phonons, permittivity and Born charges with their ground state (7 atoms, 100 k-points, further k-points of its own for the field's response): 33 s on 16 vCPUs (Intel Xeon).", "pydefect, finite-size charge corrections, 25 runs: 2 to 4 s each on 4 vCPUs (AMD EPYC), summing to 68 s.", "Its runs, timed or not, include those on the perfect crystal, and the semilocal search for the defect's structures."]}}